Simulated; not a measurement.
{"formula": "GaCrTi3Se8", "space_group": "R3m", "property": "refractive index and optical absorption", "method": {"name": "r²SCAN by independent particles, moved to HSE06's gap, without excitons, local fields, phonons or spin–orbit coupling", "program": "dft", "known_error": "We have no test on magnets, and in our tests on 54 other crystals with direct gaps over 1.2 eV, it missed the refractive index measured below the gap by 3% on average."}, "notes": ["HSE06 can open a false gap in a magnetic chalcogenide, pnictide or intermetallic compound of V, Cr, Fe, Co or Ni that is really a metal, or make a real gap far too wide: in one of our tests three times the measured one.", "The onsets share the error of HSE06's gap. In our tests on 44 magnetic insulators of 3d metals, HSE06 missed the measured gap, mostly an edge of absorption, by 0.7 eV on average, and was usually too wide.", "The remaining notes are on the crystal's structure and ground state.", "r²SCAN can choose the wrong magnetic order, or give one to a crystal that really has none."], "caution": "Some of these results are doubtful; see the notes after them.", "values": {"refractive_index_at_long_wavelengths": 3.25, "electronic_permittivity": 10.5, "refractive_index_at_589_nm": 3.55, "refractive_index_at_589_nm_by_polarisation": {"across c": 3.64, "along c": 3.36}, "birefringence_at_long_wavelengths": 0.111, "birefringence_at_589_nm": 0.328, "abbe_number": null, "onset_of_direct_absorption_at_1_per_μm_eV": 1.28, "onset_above_band_gap_eV": 0.27, "onset_of_direct_absorption_at_10_per_μm_eV": 1.63, "direct_absorption_at_589_nm_per_μm": 15, "efficiency_of_an_ideal_solar_cell_0.5_μm_thick_by_direct_absorption_percent": 24.7}, "structure": {"cell": {"a": 7.391, "c": 18.19}, "sites": [["Ga", "3a", 0, 0, 0], ["Cr", "3a", 0, 0, 0.3777], ["Ti", "9b", 0.1879, 0.8121, 0.1995], ["Se", "3a", 0, 0, 0.1321], ["Se", "3a", 0, 0, 0.6242], ["Se", "9b", 0.1671, 0.8329, 0.453], ["Se", "9b", 0.1787, 0.8213, 0.9528]], "relaxed_in": "r²SCAN", "starting_structure": "a guess, made by putting other elements into another crystal's structure, and relaxing or resizing it with learned potentials"}, "ground_state": {"method": "r²SCAN", "program": "dft", "energy_above_hull_meV_per_atom": 1, "magnetic_order": "antiferromagnetic"}, "notes_on_the_results": {"notes": ["Every transition is moved up by 0.84 eV, which makes the least direct gap 1.17 eV, as in HSE06. The band gap in HSE06 is 1.02 eV, and without phonons nothing is absorbed between the two.", "The transition across r²SCAN's least direct gap is forbidden or nearly so: its Kane energy 2|p|²/m is under 0.01 eV. The first transition at that point whose mean Kane energy is 1 eV or more lies 1.55 eV higher.", "The polarisations' onsets lie close together: their spread, from where one reaches 1 per μm to where all do, is 0.01 eV.", "Up to 8 eV, the mean ε₂, smoothed by 0.1 eV, has peaks of 5.6 at 1.7 eV, 9.1 at 3.2 eV and 12 at 4.8 eV.", "Light of 589 nm lies above the direct gap, so the index there is the real part of a complex one, which we haven't tested and which can change fast with the wavelength. The mean index rises by 0.2101 from 656 to 486 nm, for an Abbe number of 12.1, which doesn't count, since the crystal absorbs at or near those wavelengths.", "Sunlight (AM1.5G) offers 47.3 mA/cm² above the band gap of 1.02 eV, of which a film 500 nm thick on a mirror, with no reflection at its front, absorbs 37.3 by direct transitions. With only the radiative loss of a perfect absorber with that gap, a film's efficiency would be 24.7%. That is as uncertain as the absorption near the edge.", "The shift exceeds the gap that it corrects, so the strength of the absorption near the edge is uncertain. Where that absorption is strong, the index is uncertain too, even at long wavelengths. In a magnet one shift for all transitions is crude, and those within an ion's own shell, which colour many such crystals, are missing. Its magnetic order, with its orbitals, has less symmetry than the given structure, and so adds to any difference between polarisations. Domains, or warmth, would average that part out.", "The order of its spins splits polarisations that the given structure makes alike, so the spread of the onsets is unsure, and the birefringence may owe something to that order.", "The remaining notes are on the crystal's structure and ground state.", "In its magnetic order, a distortion shifts atoms by up to 0.06 Å, which is averaged out in the structure that is given.", "Calculated moments can open a gap as narrow as this crystal's in one that is really a metal, as r²SCAN's do in TaSe₂, though a real gap may also be wider."]}, "run_times": {"this_property": ["HSE06 single point with band energies (26 atoms, 18 k-points, bands at 7 k-points, spin-polarised): 3.5 min on 32 vCPUs (AMD EPYC).", "r²SCAN single point with independent-particle optics (26 atoms, 72 k-points, 36-point k-mesh for the optics, 339 bands, k·p interpolation between the k-points, spin-polarised): 3.2 min on 16 vCPUs (AMD EPYC).", "r²SCAN single point with independent-particle optics (26 atoms, 72 k-points, 1 k-point for the optics, 72 empty bands, spin-polarised): 3.8 min on 16 vCPUs (AMD EPYC).", "Together these used 3.7 vCPU-hours."]}}